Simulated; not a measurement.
{"formula": "GaAlO3", "space_group": "R32", "property": "Seebeck coefficient against doping and temperature", "of": {"carriers": "electrons"}, "method": {"name": "Boltzmann equation at a constant relaxation time, on r²SCAN's bands with spin–orbit coupling", "program": "The DFT code and BoltzTraP2 26.3.1"}, "notes": ["BoltzTraP2 interpolated the bands from 175 k-points that symmetry leaves distinct, and misses further points near the edges by about 1 meV.", "Each mass is that of one parabolic band with as many electrons and the same conductivity or Seebeck coefficient.", "The values without an axis are for grains of all orientations side by side.", "While one sign of carrier conducts, the coefficient depends on how the relaxation time changes with energy, and not on its length. The second set of values has scattering in proportion to the density of states, which in doped crystals missed measurements by more, nearly always falling short, and sometimes had the wrong sign.", "The highest power factor is sought among the dopings of 10¹⁷ to 10²¹ per cm³ that give the coefficient the carriers' own sign, and leave the Fermi level within 0.5 eV of the gap.", "Doping only moves the Fermi level in the static crystal's bands, which is crude at 10²¹ per cm³. Phonon drag and polarons are left out, and whether the crystal can be so doped or so heated isn't calculated.", "The remaining notes are on the crystal's structure and ground state.", "The gap in r²SCAN is typically 20 to 30% too narrow, by our tests."], "caution": "Some of these results are doubtful; see the notes after them.", "structure": {"cell": {"a": 4.876, "c": 13.212}, "sites": [["Ga", "6c", 0, 0, 0.1043], ["Al", "6c", 0, 0, 0.3971], ["O", "9d", 0.3165, 0, 0], ["O", "9e", 0.7055, 0, 0.5]], "relaxed_in": "r²SCAN", "starting_structure": "an ordered model of a disordered alloy, made by putting other elements into a structure from the Materials Project or the Crystallography Open Database and relaxing it with the learned potential PET-OMat"}, "values": {"net_doping_per_cm3": [1e+18, 1e+19, 1e+20, 1e+21], "seebeck_coefficient_microvolt_per_K": {"300 K": [-355, -170, -48, null], "600 K": [-445, -252, -92, null], "900 K": [-499, -303, -129, null]}, "seebeck_coefficient_with_scattering_by_density_of_states_microvolt_per_K": {"300 K": [-306, -130, -29, null], "600 K": [-396, -205, -59, null], "900 K": [-448, -254, -88, null]}, "seebeck_coefficient_by_axis_microvolt_per_K": {"a": {"300 K": [-355, -170, -48, null], "600 K": [-445, -252, -92, null], "900 K": [-499, -303, -129, null]}, "c": {"300 K": [-355, -170, -48, null], "600 K": [-445, -251, -92, null], "900 K": [-498, -303, -128, null]}}, "conductivity_over_relaxation_time_1e18_per_ohm_m_s": {"300 K": [0.081, 0.81, 7.5, null], "600 K": [0.079, 0.78, 7.4, null], "900 K": [0.077, 0.76, 7.3, null]}, "conductivity_over_relaxation_time_by_axis_1e18_per_ohm_m_s": {"a": {"300 K": [0.084, 0.83, 7.8, null], "600 K": [0.082, 0.81, 7.7, null], "900 K": [0.079, 0.79, 7.5, null]}, "c": {"300 K": [0.076, 0.75, 7.0, null], "600 K": [0.073, 0.73, 6.9, null], "900 K": [0.071, 0.71, 6.7, null]}}, "fermi_level_above_the_conduction_band_bottom_eV": {"300 K": [-0.04, 0.04, 0.22, null], "600 K": [-0.14, -0.01, 0.21, null], "900 K": [-0.25, -0.07, 0.19, null]}, "conductivity_mass_in_electron_masses": {"300 K": [0.35, 0.35, 0.37, null], "600 K": [0.36, 0.36, 0.38, null], "900 K": [0.37, 0.37, 0.39, null]}, "seebeck_mass_in_electron_masses": {"300 K": [0.34, 0.34, 0.35, null], "600 K": [0.34, 0.34, 0.35, null], "900 K": [0.35, 0.35, 0.35, null]}, "highest_power_factor_over_relaxation_time_1e10_W_per_m_K2_s": {"300 K": 2.4, "600 K": 6.7, "900 K": 12}, "doping_at_that_power_factor_per_cm3": {"300 K": 2e+19, "600 K": 5e+19, "900 K": 9e+19}, "seebeck_coefficient_at_that_power_factor_microvolt_per_K": {"300 K": -130, "600 K": -135, "900 K": -136}, "gap_of_these_bands_eV": 4.95}, "ground_state": {"method": "r²SCAN", "program": "dft", "energy_above_hull_meV_per_atom": 20, "magnetic_order": "none"}, "notes_on_the_results": {"notes": ["The bands have a gap of 4.95 eV, against a gap of 4.96 eV without spin–orbit coupling.", "Within 0.3 eV of their bottom, the conduction bands have minima at Γ (one valley).", "A null Seebeck coefficient at one doping is where the Fermi level would lie over 0.5 eV beyond the gap, which wasn't calculated."], "on_the_method": {"known_error": "In our only tests with gaps over 1 eV in r²SCAN, on three oxides and TiCoSb, whose gaps reach 2.2 eV, it fell short of all 14 measured coefficients, typically by a third."}}, "run_times": {"this_property": ["r²SCAN+SOC single point with band energies, 2 runs (10 atoms, 100 k-points): 8 s (bands at 49 k-points) and 10 s (bands at 140 k-points) on 16 vCPUs (AMD EPYC).", "r²SCAN+SOC single point with band energies (10 atoms, 100 k-points, bands at 18 k-points): 13 s on 4 vCPUs (AMD EPYC).", "BoltzTraP2, band interpolation and Boltzmann transport (10 atoms, 16 bands, 175 irreducible k-points): 12 s on 4 vCPUs (AMD EPYC).", "BoltzTraP2, band interpolation and search for valleys (10 atoms, 16 bands, 175 irreducible k-points): 5 s on 4 vCPUs (AMD EPYC).", "Together these used 6.8 vCPU-minutes."]}}